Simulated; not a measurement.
{"formula": "Ba2CrSnO6", "space_group": "I4/mmm", "property": "Bader charges", "method": {"name": "r²SCAN+U (U = 1 eV on Cr), with Bader's analysis of the density", "program": "our DFT code", "known_error": "In our tests on over 100 crystals, our DFT code's and VASP's mean charges of an element differed by 0.01 e in the median, and by about 0.3 e at most, in perchlorates, where our DFT code's match a calculation with all the electrons."}, "notes": ["A Bader charge is not an oxidation state: in a salt it's usually smaller, and in an alloy it also counts how the atoms share the space.", "Our own script averages the atoms' charges, and gives any maximum of the density on a bond between two like atoms of a non-metal or metalloid to those atoms.", "The values leave out spin–orbit coupling.", "The remaining notes are on the crystal's structure and ground state.", "r²SCAN+U can choose the wrong magnetic order, or give one to a crystal that really has none.", "With a U, an order of the d orbitals can distort a crystal far more than it really does."], "structure": {"cell": {"a": 5.667, "c": 8.144}, "sites": [["Ba", "4d", 0, 0.5, 0.25], ["Cr", "2a", 0, 0, 0], ["Sn", "2b", 0, 0, 0.5], ["O", "4e", 0, 0, 0.2486], ["O", "8h", 0.2392, 0.2392, 0]], "relaxed_in": "r²SCAN+U (U = 1 eV on Cr)", "starting_structure": "a calculated one from the Alexandria database"}, "values": {"mean_charges_e": {"Ba": 1.58, "Cr": 2.1, "Sn": 2.55, "O": -1.3}, "mean_basin_volumes_Å3": {"Ba": 20.5, "Cr": 7.0, "Sn": 9.6, "O": 12.2}}, "ground_state": {"method": "r²SCAN+U", "program": "our DFT code", "energy_above_hull_meV_per_atom": 78, "magnetic_order": "antiferromagnetic"}, "notes_on_the_results": {"notes": ["The remaining notes are on the crystal's structure and ground state.", "The crystal's structure is within 0.1 Å of space group Fm-3m.", "The crystal's relaxation began in space group Fm-3m with 10 atoms in the primitive cell, and didn't keep that symmetry.", "In our tests on oxides of tetravalent or pentavalent Cr, so narrow a gap in r²SCAN with a U was typically a quarter of HSE06's. So it may be several times too narrow, though the only one that we could set against measurement was too wide."]}, "run_times": {"this_property": ["Our DFT code, r²SCAN+U single point with Bader charges (40 atoms, 128 k-points, spin-polarised): 3.9 min on 16 vCPUs (AMD EPYC)."]}}